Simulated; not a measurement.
{"formula": "Sr2NiPt4Ge3", "space_group": "P-4m2", "property": "Bader charges", "method": {"name": "r²SCAN, with Bader's analysis of the density", "program": "our DFT code", "known_error": "In our tests on over 100 crystals, our DFT code's and VASP's mean charges of an element differed by 0.01 e in the median, and by about 0.3 e at most, in perchlorates, where our DFT code's match a calculation with all the electrons."}, "notes": ["Sites are numbered by element in the order of the structure's list, and are given only where an element's atoms differ by 0.05 e or more.", "A Bader charge is not an oxidation state: in a salt it's usually smaller, and in an alloy it also counts how the atoms share the space.", "Our own script averages the atoms' charges, and gives any maximum of the density on a bond between two like atoms of a non-metal or metalloid to those atoms.", "Electrons between the atoms, as in an electride, count as an atom's unless the density has a maximum there.", "The values leave out spin–orbit coupling.", "The remaining notes are on the crystal's structure and ground state.", "r²SCAN can give a metal moments that are too large, or that the real one lacks, and can choose the wrong order."], "caution": "The crystal's structure or ground state is in some doubt; see the notes after the results.", "values": {"mean_charges_e": {"Sr": 1.43, "Ni": 0.16, "Pt": -1.0, "Ge": 0.33}, "charges_of_unlike_sites_e": {"Pt1": -0.84, "Pt2": -0.83, "Pt3": -1.17, "Ge1": 0.29, "Ge2": 0.35}, "mean_basin_volumes_Å3": {"Sr": 17.3, "Ni": 13.7, "Pt": 23.8, "Ge": 16.1}}, "structure": {"cell": {"a": 4.347, "c": 10.149}, "sites": [["Sr", "2g", 0, 0.5, 0.2429], ["Ni", "1a", 0, 0, 0], ["Pt", "1c", 0.5, 0.5, 0.5], ["Pt", "1d", 0, 0, 0.5], ["Pt", "2g", 0, 0.5, 0.8744], ["Ge", "1b", 0.5, 0.5, 0], ["Ge", "2g", 0, 0.5, 0.6295]], "relaxed_in": "r²SCAN", "starting_structure": "a calculated one from the Alexandria database"}, "ground_state": {"method": "r²SCAN", "program": "our DFT code", "energy_above_hull_meV_per_atom": 48, "magnetic_order": "antiferromagnetic"}, "notes_on_the_results": {"notes": ["The remaining notes are on the crystal's structure and ground state.", "In its magnetic order, a distortion shifts atoms by up to 0.03 Å, which is averaged out in the structure that is given."]}, "run_times": {"this_property": ["Our DFT code, r²SCAN single point with Bader charges (20 atoms, 256 k-points, spin-polarised): 2.1 min on 16 vCPUs (AMD EPYC)."]}}